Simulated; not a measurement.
{"formula": "PuP2O6F2", "space_group": "C2/m", "property": "orbital make-up of the electronic states", "method": {"name": "r²SCAN+rVV10, with Löwdin's projections of the states", "program": "our DFT code", "known_error": "In our tests on 61 crystals, our DFT code and VASP agreed within 0.05 eV on a centre and 1 point on a share nine times in ten, but another choice of orbitals often changes a share by 10 to 60% of itself, and typically moves a centre by 0.1 eV, or by 0.3 for an early metal's d and 0.7 for a metal's p."}, "notes": ["Our DFT code projects the states on free atoms' orbitals, made orthogonal by Löwdin's method, and our own script averages over energy, so counts and shares are approximate.", "A shell's centre is the mean energy of the middle 80% of its filled states, over all its element's atoms, and its marks are the means around their 10% and 90% points. Its count includes its share of the bonds, so a formally empty shell has one too.", "What a shell has below the lowest energy that is counted, as in the 2s bands of N, O and F, is left out, so its count can be short.", "Energies are from the valence-band top, and states are counted down to −12 eV. A shell may have gaps between its marks, so its centre is a mean and needn't be a level. Weight in a distant band can pull a mark far out, and the centre too.", "In reality the 5f states of Pu are much changed by spin–orbit coupling and by correlation, which are left out, so their figures are only a rough guide.", "The shares of the highest filled and the lowest empty state are means over any states that are degenerate with them. Those within 0.3 eV can differ, since a flatter band nearby can outweigh that state.", "The rest of the states lies in shells that aren't named, such as most elements' outer s, or in no orbital, as between the atoms. Most metals' empty p shells aren't projected on, so their neighbours' counts and shares take in part of that weight.", "The d shell of Pu is wide enough to take in part of the neighbours' states, so its weight in the filled states can be too high.", "The remaining notes are on the crystal's structure and ground state.", "A partly filled 5f shell has several states in r²SCAN, and a calculation can end in one that is up to 0.1 eV per atom above the lowest, with another gap and another ranking of the magnetic orders. An order of the 5f electrons can distort a crystal far more here than it really does: in our tests it strained a cubic one by 3.5%.", "r²SCAN puts the filled 5f levels of plutonium too high and the empty ones too low, so the real gap may be much wider than r²SCAN's, as it was by 1.5 to 2 eV in our tests of three dioxides.", "r²SCAN+rVV10 can choose the wrong magnetic order, or give one to a crystal that really has none."], "caution": "The crystal's structure or ground state is in some doubt; see the notes after the results.", "values": {"filled_shells": {"Pu 6d": {"electrons_per_atom": 1.4, "centre_eV": -4.53, "lower_mark_eV": -7.9, "upper_mark_eV": -2.2}, "Pu 5f": {"electrons_per_atom": 4.7, "centre_eV": -1.19, "lower_mark_eV": -3.9, "upper_mark_eV": -0.3}, "P 3p": {"electrons_per_atom": 1.0, "centre_eV": -5.9, "lower_mark_eV": -7.4, "upper_mark_eV": -3.1}, "O 2p": {"electrons_per_atom": 4.9, "centre_eV": -3.36, "lower_mark_eV": -6.7, "upper_mark_eV": -1.4}, "F 2p": {"electrons_per_atom": 5.5, "centre_eV": -5.66, "lower_mark_eV": -8.6, "upper_mark_eV": -3.4}}, "shares_within_0.3_eV_of_the_valence_band_top_percent": {"Pu 5f": 65, "O 2p": 31, "the rest": 3}, "shares_within_0.3_eV_of_the_conduction_band_bottom_percent": {"Pu 5f": 93, "O 2p": 4, "the rest": 3}, "shares_of_the_highest_filled_state_percent": {"Pu 5f": 53, "O 2p": 45, "the rest": 2}, "shares_of_the_lowest_empty_state_percent": {"Pu 5f": 96, "O 2p": 1, "the rest": 3}, "other_spins_edge_below_the_valence_band_top_eV": 0.9, "other_spins_edge_above_the_conduction_band_bottom_eV": 0.97, "top_and_bottom_have_opposite_spins": false}, "structure": {"cell": {"a": 9.75, "b": 5.784, "c": 5.453, "beta": 91.52}, "sites": [["Pu", "2a", 0, 0, 0], ["P", "4i", 0.3422, 0, 0.708], ["O", "4i", 0.2031, 0, 0.8246], ["O", "8j", 0.0764, 0.2815, 0.2431], ["F", "4i", 0.3132, 0, 0.4265]], "relaxed_in": "r²SCAN+rVV10", "starting_structure": "a calculated one, made by putting other elements into a structure from the Materials Project or the Crystallography Open Database and relaxing it with the learned potential PET-OMat"}, "ground_state": {"method": "r²SCAN+rVV10", "program": "our DFT code", "energy_above_hull_meV_per_atom": 0, "magnetic_order": "ferromagnetic", "kind_of_order_is_decided_in_this_method": false}, "notes_on_the_results": {"notes": ["The remaining notes are on the crystal's structure and ground state.", "The crystal's relaxation began in space group P-3m1 with 11 atoms in the primitive cell, and didn't keep that symmetry.", "The ground state's moments on plutonium are the spins alone, without the orbital moments that spin–orbit coupling brings. The real moments on plutonium, and their order, may be quite different, or they may vanish.", "The magnetic order is undecided, since an order that lay near or below parallel spins in rougher runs has no final run on this structure."]}, "run_times": {"this_property": ["Our DFT code, r²SCAN+rVV10 single point with density of states (22 atoms, 75 k-points, 600-point k-mesh for the density of states, spin-polarised): 2.4 min on 16 vCPUs (Intel Xeon)."]}}